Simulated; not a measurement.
{"formula": "Tl2CoF4", "space_group": "C2/m", "property": "magnetic ground state among collinear orders", "method": {"name": "r²SCAN+U (U = 2.3 eV on Co)", "program": "dft", "known_error": "On oxides and halides with a U in our tests, it told rightly whether a magnet has a net moment or is an antiferromagnet in 158 of 184, missed measured ordered moments by 0.3 μB on average, and gave an order to 10 of 11 that really have none. Its competing phases and elements may have used any of our builds. Put on one zero, their energies agreed within 0.13 meV per atom in nine of ten, but about one magnetic run in fifty ended in another state."}, "notes": ["The moments are spins alone, and a site's is that within a sphere whose radius is about 0.4 of its atom's shortest bond.", "The values with spin–orbit coupling rest on a further run, with no atom moved and the spins started along c. All the others leave it out.", "In our tests on five chlorides and bromides, the gap in r²SCAN with a U was up to 1.5 eV too narrow. We have tested no fluoride, whose gap may be several eV too narrow.", "With spin–orbit coupling a gap in r²SCAN+U is usually too narrow, so it needn't be nearer the real one than the gap without.", "With a U, an order of the d orbitals can distort a crystal far more than it really does."], "caution": "Some of these results are doubtful; see the notes after them.", "structure": {"cell": {"a": 5.831, "b": 5.805, "c": 7.331, "beta": 108.98}, "sites": [["Tl", "4i", 0.3555, 0, 0.7005], ["Co", "2a", 0, 0, 0], ["F", "4e", 0.25, 0.25, 0], ["F", "4i", 0.1051, 0, 0.2907]], "relaxed_in": "r²SCAN+U (U = 2.3 eV on Co)", "starting_structure": "a calculated one from the Materials Project"}, "values": {"magnetic_order": "antiferromagnetic", "kind_of_order_is_decided_in_this_method": true, "net_moment_μB_per_formula_unit": 0.0, "site_moments_μB": {"Co": [2.62, -2.62]}, "with_spin_orbit": {"sizes_of_spin_moments_μB": {"Co": 2.62}}, "without_it_on_the_same_k_points": {"sizes_of_spin_moments_μB": {"Co": 2.62}}, "list_of_orders": [{"order": "the ground state's order (spins opposed in all of the Co–Co pairs at 4.12 Å, none at 5.84 Å and none at 7.32 Å)", "energy_meV_per_magnetic_atom": -31}, {"order": "spins opposed in all of the Co–Co pairs at 4.12 Å, none at 5.84 Å and all at 7.32 Å", "energy_meV_per_magnetic_atom": -31}, {"order": "spins opposed in half of the Co–Co pairs at 4.12 Å, all at 5.84 Å and all at 7.32 Å", "energy_meV_per_magnetic_atom": -16.1}, {"order": "spins opposed in half of the Co–Co pairs at 4.12 Å, all at 5.84 Å and none at 7.32 Å", "energy_meV_per_magnetic_atom": -16.1}, {"order": "parallel spins", "energy_meV_per_magnetic_atom": 0}]}, "ground_state": {"method": "r²SCAN+U", "program": "dft", "energy_above_hull_meV_per_atom": 0}, "notes_on_the_results": {"notes": ["By their coarse meshes of k-points, the list's energies can be several meV off.", "In a separate calculation of its elastic constants at 0 K, a strain lowered the structure's energy, so it came out mechanically unstable. These values are for it undistorted.", "The crystal's relaxation began in space group I4/mmm with 7 atoms in the primitive cell, and didn't keep that symmetry.", "Spins are opposed in all of the Co–Co pairs at 4.11 Å and in none at 5.80 Å. The spins form alternating (010) layers, 2.9 Å apart. In the usual tetragonal axes of the undistorted crystal, they are (110) layers. The pairs that F bridges at over 140° are Co–F–Co at 4.11 Å (180°), all opposed.", "This is the lowest state found from eight collinear starts. The list's distances and energies, per Co, are from rougher runs with fewer k-points, on the structure relaxed from parallel spins. With the two compared states relaxed and with the full k-points, this state lies 31 meV per Co below parallel spins. The list leaves out further states, from −15.9 up.", "The electrons with a U may settle in several states, and this is the lowest that a search found in this cell. The orbitals with a U have less symmetry than the starting structure, and the atoms were free to follow. A run that starts from free atoms' orbitals, with high parallel spins, ends instead in a metal. That lies 129 meV per atom above the lowest state that a search of the orbitals finds, with both on a starting guess that a learned potential had relaxed and DFT hadn't."]}}